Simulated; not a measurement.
{"formula": "Ca3MgAu6Ge4", "space_group": "Imm2", "property": "optical response and colour of a metal", "method": {"name": "r²SCAN", "program": "dft", "known_error": "In our tests on 21 metals, its reflectance near 633 nm missed the measured one by 4 percentage points in the median, but by 19 to 28 in copper, TiN and AuAl₂, and in an earlier test by 38 in VN."}, "notes": ["The spectrum is that of independent particles, without local fields or spin–orbit coupling. The free electrons' damping isn't calculated, but taken as 0.1 eV. The transitions between bands are smeared by 0.1 eV, and their lifetimes, which would smooth peaks and dips, are left out.", "A reflectance is a flat surface's at normal incidence, and the colour is that of its mirror reflection in daylight. They and ε are means over polarisations. The film is free-standing and has that mean ε, and the sunlight is AM1.5G. The sphere is far smaller than the wavelength, and a value for a range is a mean over photon energy. The dip is the lowest clear local minimum from 390 to 750 nm, and its place is only rough.", "r²SCAN puts the filled d bands of Au too high, so any transitions from them begin too low, in a true metal by some tenths of an eV.", "The lowest plasmon is taken as the first energy at which ε₁ rises through zero with an ε₂ under 2, or under 5 if that zero is sharp. The strongest peak of energy loss can lie far higher. Over 8 eV ε₁ often grazes zero, so the plasmon can be many eV wide, and another zero could have counted. Its energy hasn't been tested against measurement."], "values": {"unscreened_plasma_energy_of_free_electrons_eV": 3.4, "least_unscreened_plasma_energy_over_polarisations_eV": 2.69, "polarisation_of_plasmon_and_onset": "along a", "lowest_plasmon_eV": 12.73, "interband_onset_eV": null, "reflectance_percent": {"450 nm": 53, "550 nm": 50, "633 nm": 50, "650 nm": 50}, "permittivity_at_633_nm": {"ε1": 4.5, "ε2": 19}, "dip_in_reflectance": {"wavelength_nm": 570, "reflectance_percent": 50}, "interband_ε2": {"0.5 eV": 43, "0.75 eV": 33, "1 eV": 26, "1.25 eV": 22, "1.5 eV": 21, "2 eV": 19, "3 eV": 17, "5 eV": 5.9}, "colour_CIELAB": {"L*": 77, "a*": 0, "b*": -3, "C*": 3}, "sunlight_absorbed_by_an_opaque_piece_percent": 45, "daylight_through_a_10_nm_film_percent": 22, "width_of_hyperbolic_range_eV": 0.0, "absorption_of_a_small_sphere_in_water_um2_per_um3": {"400 to 700 nm": 13, "700 to 1350 nm": 5.4}, "mean_interband_ε2_from_800_to_2500_nm": 28}, "structure": {"cell": {"a": 4.49, "b": 13.343, "c": 9.347}, "sites": [["Ca", "2a", 0, 0, 0], ["Ca", "4d", 0, 0.2947, -0.0016], ["Mg", "2b", 0, 0.5, 0.1834], ["Au", "2a", 0, 0, 0.5283], ["Au", "2b", 0, 0.5, 0.8456], ["Au", "4d", 0, 0.1246, 0.2668], ["Au", "4d", 0, 0.3476, 0.3719], ["Ge", "4d", 0, 0.1438, 0.7267], ["Ge", "4d", 0, 0.3298, 0.6484]], "relaxed_in": "r²SCAN", "starting_structure": "a calculated one, made by putting other elements into a structure from the Materials Project or the Crystallography Open Database and relaxing it with the learned potential PET-OMat"}, "ground_state": {"method": "r²SCAN", "program": "dft", "energy_above_hull_meV_per_atom": 25, "magnetic_order": "none"}, "notes_on_the_results": {"notes": ["The free electrons' plasma energy is 3.40 eV (4.4 along a, 2.7 along b and 2.8 along c). The plasmon is given for light polarised along a, where the crystal conducts best. That polarisation's ε₁ first rises through zero at 1.36 eV, but with an ε₂ of 18 that is too damped to count as a plasmon. The lowest zero that is sharp, or has little loss, is the plasmon at 12.73 eV.", "For light polarised along a, the ε₂ of the transitions between bands is already over 1 at 0.3 eV, the lowest energy that is looked at, so no onset is given. A clear window, in which it stays under 1 just above the plasmon, is looked for only where the plasmon lies under 5 eV.", "At 633 nm, depending on the polarisation, it reflects 48% along a, 52% along b and 49% along c, a contrast of 4 points.", "The absorption of a small sphere of it in water has no strong, clear peak between 0.5 and 5 eV, but rises to 88 μm² per μm³ by 5 eV. The sphere's plasmon needs ε₁ near −3.5 and a small ε₂.", "From 0.52 eV to 1.35 eV, ε₁ is negative for one polarisation and positive for another, and that is the widest of several such stretches. But to count as hyperbolic it has to be larger in size than ε₂ in both, and no such range is 0.05 eV wide. Within that stretch it comes nearest at 0.85 eV, where ε is −15 + 32i along a, 13 + 27i along b and −0.64 + 35i along c."]}, "run_times": {"this_property": ["r²SCAN single point with independent-particle optics (14 atoms, 288 k-points, 144-point k-mesh for the optics, 203 bands, k·p interpolation between the k-points): 53 s on 16 vCPUs (AMD EPYC)."]}}